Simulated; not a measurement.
{"formula": "Ba2Sr2Bi2S", "space_group": "I4/mmm", "property": "Seebeck coefficient against doping and temperature", "of": {"carriers": "electrons"}, "method": {"name": "Boltzmann equation at a constant relaxation time, on r²SCAN's bands with spin–orbit coupling and without rVV10", "program": "The DFT code and BoltzTraP2 26.3.1", "known_error": "In our tests on 18 doped crystals with gaps under 1 eV in r²SCAN, it missed 76 measured coefficients by 24 μV/K in the median, and nine in ten by under 100. Our checks add no k-points between the lines that a note describes, so a value can occasionally be off by several times what they show, above all where many bands cross near an edge, as in a supercell."}, "notes": ["The undoped values hang on the gap, and the coefficient above all on the assumption that electrons and holes have the same relaxation time. At 300 K they hold only for a perfect crystal, since a real one's defects can outnumber so few carriers.", "Each mass is that of one parabolic band with as many electrons and the same conductivity or Seebeck coefficient. Those are of the electrons alone, and count the undoped crystal's own among them.", "The values without an axis are for grains of all orientations side by side.", "While one sign of carrier conducts, the coefficient depends on how the relaxation time changes with energy, and not on its length. The second set of values has scattering in proportion to the density of states, which in doped crystals missed measurements by more, nearly always falling short, and sometimes had the wrong sign.", "Doping only moves the Fermi level in the static crystal's bands, which is crude at 10²¹ per cm³. Phonon drag and polarons are left out, and whether the crystal can be so doped or so heated isn't calculated.", "The remaining notes are on the crystal's structure and ground state.", "The ground state's two gaps alone don't show whether spin–orbit coupling has inverted the bands.", "Without spin–orbit coupling, the gap in r²SCAN+rVV10 of a compound of Pb, Bi or Po can be far wider than the real one, as it is in PbTe and Bi₂Te₃.", "With spin–orbit coupling a gap in r²SCAN+rVV10 is usually too narrow, unless the bands are inverted, so it needn't be nearer the real one than the gap without."], "caution": "Some of these results are doubtful; see the notes after them.", "values": {"net_doping_per_cm3": [1e+18, 1e+19, 1e+20, 1e+21], "seebeck_coefficient_microvolt_per_K": {"300 K": [-341, -160, -51, null], "600 K": [-393, -251, -103, null], "900 K": [-118, -279, -154, -87]}, "seebeck_coefficient_with_scattering_by_density_of_states_microvolt_per_K": {"300 K": [-285, -108, -7, null], "600 K": [-356, -182, -32, null], "900 K": [-228, -221, -67, 15]}, "seebeck_coefficient_by_axis_microvolt_per_K": {"a": {"300 K": [-340, -160, -53, null], "600 K": [-402, -252, -106, null], "900 K": [-150, -286, -156, -76]}, "c": {"300 K": [-348, -166, -34, null], "600 K": [-304, -239, -66, null], "900 K": [110, -206, -136, -188]}}, "conductivity_over_relaxation_time_1e18_per_ohm_m_s": {"300 K": [0.11, 0.98, 6.9, null], "600 K": [0.094, 0.83, 6.3, null], "900 K": [0.31, 0.74, 5.5, 30]}, "conductivity_over_relaxation_time_by_axis_1e18_per_ohm_m_s": {"a": {"300 K": [0.14, 1.4, 9.5, null], "600 K": [0.13, 1.1, 8.7, null], "900 K": [0.41, 1.0, 7.8, 41]}, "c": {"300 K": [0.026, 0.25, 1.7, null], "600 K": [0.025, 0.21, 1.4, null], "900 K": [0.12, 0.18, 1.1, 8.9]}}, "undoped_seebeck_coefficient_microvolt_per_K": {"300 K": -116, "600 K": -60, "900 K": -50}, "undoped_seebeck_coefficient_with_scattering_by_density_of_states_microvolt_per_K": {"300 K": -534, "600 K": -300, "900 K": -204}, "undoped_seebeck_coefficient_by_axis_microvolt_per_K": {"a": {"300 K": -287, "600 K": -118, "900 K": -85}, "c": {"300 K": 555, "600 K": 253, "900 K": 176}}, "undoped_conductivity_over_relaxation_time_1e18_per_ohm_m_s": {"300 K": 0.00012, "600 K": 0.036, "900 K": 0.3}, "undoped_conductivity_over_relaxation_time_by_axis_1e18_per_ohm_m_s": {"a": {"300 K": 0.00015, "600 K": 0.046, "900 K": 0.38}, "c": {"300 K": 7.6e-05, "600 K": 0.017, "900 K": 0.12}}, "undoped_carriers_of_each_sign_per_cm3": {"300 K": 690000000000000.0, "600 K": 2.5e+17, "900 K": 2.5e+18}, "fermi_level_above_the_conduction_band_bottom_eV": {"300 K": [-0.04, 0.04, 0.2, null], "600 K": [-0.14, -0.01, 0.17, null], "900 K": [-0.18, -0.08, 0.14, 0.49]}, "conductivity_mass_in_electron_masses": {"300 K": [0.27, 0.29, 0.41, null], "600 K": [0.33, 0.34, 0.45, null], "900 K": [0.41, 0.42, 0.51, 0.93]}, "seebeck_mass_in_electron_masses": {"300 K": [0.3, 0.31, 0.37, null], "600 K": [0.34, 0.34, 0.4, null], "900 K": [0.39, 0.4, 0.46, 1.0]}, "highest_power_factor_over_relaxation_time_1e10_W_per_m_K2_s": {"300 K": 2.6, "600 K": 9.6, "900 K": 23}, "doping_at_that_power_factor_per_cm3": {"300 K": 1e+19, "600 K": 9e+20, "900 K": 1e+21}, "seebeck_coefficient_at_that_power_factor_microvolt_per_K": {"300 K": -135, "600 K": -58, "900 K": -87}, "with_a_coefficient_of_at_least_100_microvolt_per_K": {"highest_power_factor_over_relaxation_time_1e10_W_per_m_K2_s": {"600 K": 6.9, "900 K": 16}, "doping_at_that_power_factor_per_cm3": {"600 K": 5e+19, "900 K": 4e+20}, "seebeck_coefficient_at_that_power_factor_microvolt_per_K": {"600 K": -137, "900 K": -100}}, "gap_of_these_bands_eV": 0.48}, "structure": {"cell": {"a": 5.515, "c": 18.292}, "sites": [["Ba", "4e", 0, 0, 0.1749], ["Sr", "4c", 0, 0.5, 0], ["Bi", "4e", 0, 0, 0.3694], ["S", "2a", 0, 0, 0]], "relaxed_in": "r²SCAN+rVV10", "starting_structure": "a calculated one from the Alexandria database"}, "ground_state": {"method": "r²SCAN+rVV10", "program": "dft", "energy_above_hull_meV_per_atom": 17, "magnetic_order": "none"}, "notes_on_the_results": {"notes": ["The undoped crystal's own electrons and holes change the coefficient by 10 μV/K or more up to 10¹⁸ per cm³ at 600 K and up to 10¹⁹ at 900 K, and the second set's often at heavier doping and lower temperature too. Those values hang on the gap, and on giving electrons and holes the same relaxation time. r²SCAN usually makes a gap too narrow. HSE06 gives these bands a gap of 0.60 eV.", "The bands have a gap of 0.48 eV, against a gap of 0.89 eV without spin–orbit coupling.", "Within 0.3 eV of their bottom, the conduction bands have minima at the zone-boundary point k = (0, 0, 1) (one valley). Here k is in the reciprocal axes of the conventional cell. Valleys with a barrier of under 15 meV between them count as one. Where two bands cross, the interpolation can make the crossing look like a valley.", "The sums count the calculated bands' states within 1.2 eV of the band edges, with BoltzTraP2's limit on the Fermi function's argument (fd._FD_XMAX) set to 60. For the second set, our script finds the mean squared velocity at each energy in bins of 0.005 meV, on up to eight randomly shifted k-meshes.", "BoltzTraP2 interpolated the bands from 189 k-points that symmetry leaves distinct, and misses further points near the edges by about 1 meV. The crystal's lattice planes lie up to 9.1 Å apart, so each k-point near a band edge was put on a line of 12 across the zone, at right angles to those planes. As a check, the sums were repeated with lines of half as many, and with a Fourier series that is smoother from one line to the next, each time with other random shifts. That changes the given tables of Seebeck coefficients and conductivities by 2% or less, with a coefficient's size taken as at least 86 μV/K and at most 500.", "A null Seebeck coefficient at one doping is where the Fermi level would lie over 0.5 eV beyond the gap, which wasn't calculated.", "The highest power factor is sought among the dopings of 10¹⁷ to 10²¹ per cm³ that give the coefficient the carriers' own sign, and leave the Fermi level within 0.5 eV of the gap. At 600 and 900 K it is still rising at one of those limits. At 600 and 900 K its coefficient is under 100 μV/K in size, so the carriers' own conduction of heat would leave a poor thermoelectric."]}, "run_times": {"this_property": ["r²SCAN single point, 2 runs (7 atoms): 9 s (32 k-points) and 13 s (147 k-points) on 4 vCPUs (AMD EPYC).", "r²SCAN single point with band energies, 4 runs (7 atoms, 100 k-points): from 12 s (bands at 6 k-points) to 22 s (bands at 59 k-points) on 4 vCPUs (AMD EPYC), summing to 60 s.", "r²SCAN+SOC single point with band energies, 4 runs (7 atoms, 64 k-points): from 13 s (bands at 20 k-points) to 19 s (bands at 43 k-points) on 16 vCPUs (Intel Xeon), summing to 63 s.", "r²SCAN+SOC single point with band energies (7 atoms, 64 k-points, bands at 108 k-points): 4.8 min on 4 vCPUs (Intel Xeon).", "BoltzTraP2, band interpolation and Boltzmann transport, 3 runs (7 atoms, 9 bands): from 11 s to 19 s (both of those: 189 irreducible k-points) on 4 vCPUs (Intel Xeon), summing to 47 s.", "BoltzTraP2, band interpolation and search for valleys (7 atoms, 9 bands, 87 irreducible k-points): 4 s on 4 vCPUs (AMD EPYC).", "Together these used 45 vCPU-minutes."]}}